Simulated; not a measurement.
{"formula": "SrCaHf2O6", "space_group": "Pmc2_1", "property": "spin–orbit splittings at the band edges", "method": {"name": "r²SCAN with spin–orbit coupling", "program": "dft", "known_error": "In our tests on 11 semiconductors with no atom heavier than tellurium, r²SCAN's split-off energies were typically 5% under the measured ones (in Carrier and Wei, arXiv:cond-mat/0403409), while its gaps are usually too narrow, and its spin splittings have had only one test against measurement (Sakano et al., arXiv:1205.3005)."}, "notes": ["The bands, and so the gap, were made self-consistent with spin–orbit coupling, with no atom moved.", "Coordinates of k are in the reciprocal axes of the conventional cell.", "The remaining notes are on the crystal's structure and ground state.", "The gap in r²SCAN is typically 20 to 30% too narrow, by our tests."], "caution": "Some of these results are doubtful; see the notes after them.", "structure": {"cell": {"a": 8.074, "b": 5.661, "c": 5.77}, "sites": [["Sr", "2a", 0, 0.2396, 0], ["Ca", "2b", 0.5, 0.2573, 0.0815], ["Hf", "4c", 0.2549, 0.2489, 0.5367], ["O", "2a", 0, 0.3242, 0.5529], ["O", "2b", 0.5, 0.1512, 0.4994], ["O", "4c", 0.2118, 0.0429, 0.244], ["O", "4c", 0.3031, 0.4548, 0.8301]], "relaxed_in": "r²SCAN", "starting_structure": "a calculated one from the Alexandria database"}, "values": {"r²SCAN_gap_without_the_coupling_eV": 4.91, "r²SCAN_gap_with_the_coupling_eV": 4.82, "valence_top_at": "near k = (0.04, 0, 0)", "conduction_bottom_at": "Γ", "valence_spin_splitting_meV": 14, "valence_spin_splitting_coefficient_α_eV_Å": 0.23, "conduction_split_off_energy_eV": 0.24, "conduction_spin_splitting_meV": 0, "conduction_spin_splitting_coefficient_α_eV_Å": 0.11}, "ground_state": {"method": "r²SCAN", "program": "dft", "energy_above_hull_meV_per_atom": 10, "magnetic_order": "none"}, "notes_on_the_results": {"notes": ["Without the coupling, the valence edge at Γ has three levels within 93 meV. With it, the second pair of levels there lies 42 meV lower than the first, and the third 164 meV lower. The closest fit to one threefold level has a split-off energy of 118 meV. That doesn't count as a value, since without the coupling another level lies only 97 meV beyond them, and may be among those pairs.", "Without the coupling, the conduction edge at Γ has three levels within 168 meV. With it, the second pair of levels there lies 89 meV higher than the first, and the third 314 meV higher. That fits one threefold level which the crystal field has split, with a split-off energy of 244 meV, though the levels' orbitals weren't examined.", "Spins at the valence edge: the band's two branches lie 14 meV apart. The edge lies 0.032 Å⁻¹ from Γ, where time reversal makes them meet, and 2.6 meV higher than the band there. Near Γ they part by 2αk, with a linear coefficient α of 0.23 eV Å along [1 0 0] and next to nothing across it. The spins keep mostly to one axis, along [0 1 0]. Their component along it makes up 100% of their squared length, with each direction of k weighted by its splitting squared. Rashba's pattern makes up 51% of the spins' squared length, with the same weights.", "Spins at the conduction edge: the band's two branches lie within 1 meV of each other. Near Γ they part by 2αk, with a linear coefficient α of 0.11 eV Å along [1 0 0] and next to nothing across it. The spins keep mostly to one axis, along [0 1 0]. Their component along it makes up 93% of their squared length, with each direction of k weighted by its splitting squared. Rashba's pattern makes up 25% of the spins' squared length, with the same weights."]}, "run_times": {"this_property": ["r²SCAN+SOC single point with band energies (20 atoms, 36 k-points, with a search for the band edges over many further k-points): 72 s on 16 vCPUs (AMD EPYC)."]}}